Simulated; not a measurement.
{"formula": "WCrB2", "space_group": "I4_1md", "property": "plasma frequency and Fermi velocity", "method": {"name": "r²SCAN", "program": "The DFT code and BoltzTraP2 26.3.1", "known_error": "In our tests on 28 metals, its plasma frequencies missed the measured ones by 13% in the median and were mostly too high, most of all in the magnets Fe and FeSn, at 1.7 and 2.6 times the measured."}, "notes": ["BoltzTraP2 interpolated the bands from 2832 irreducible k-points. The sums over the Fermi surface are at 300 K, without spin–orbit coupling, averaged over magnetic domains. The plasma frequency is Drude's, unscreened. All electrons are taken to have one mean free path λ, which isn't calculated. Correlations that make electrons heavier are left out.", "These are the figures of the magnetic order that is given, and can change much with that order.", "The remaining notes are on the crystal's structure and ground state.", "r²SCAN puts the magnetic metals Cr, Fe and Co too low in energy beside many of their compounds, so one that has been made can seem unstable, most of all where that element is among its competing phases.", "r²SCAN can give a metal moments that are too large, or that the real one lacks, and can choose the wrong order."], "values": {"plasma_frequency_eV": 2.43, "rms_fermi_velocity_1e5_m_per_s": 2.16, "resistivity_times_mean_free_path_1e-16_ohm_m2": 19.4, "lowest_plasma_frequency_eV": 2.38, "highest_plasma_frequency_eV": 2.53, "resistivity_times_mean_free_path_along_best_axis_1e-16_ohm_m2": 19.0, "resistivity_times_mean_free_path_along_worst_axis_1e-16_ohm_m2": 19.6}, "structure": {"cell": {"a": 3.045, "c": 16.294}, "sites": [["W", "4a", 0, 0, 0], ["Cr", "4a", 0, 0, 0.3944], ["B", "4a", 0, 0, 0.5441], ["B", "4a", 0, 0, 0.857]], "relaxed_in": "r²SCAN", "starting_structure": "a calculated one from the Open Quantum Materials Database"}, "ground_state": {"method": "r²SCAN", "program": "dft", "energy_above_hull_meV_per_atom": 4, "magnetic_order": "antiferromagnetic"}, "notes_on_the_results": {"notes": ["The plasma frequency is 2.38 eV in the ab plane and 2.53 along c, with a root mean square of 2.43. On their own k-mesh, these sums have 0.46 states per eV and atom at the Fermi level.", "The resistivity times λ is 19.6 × 10⁻¹⁶ Ω m² in the ab plane and 19.0 along c, with a harmonic mean of 19.4."]}, "run_times": {"this_property": ["r²SCAN single point with band energies, 11 runs (16 atoms, 576 k-points, spin-polarised): from 39 s (bands at 153 k-points) to 78 s (bands at 708 k-points) on 16 vCPUs (AMD EPYC), summing to 11 min.", "BoltzTraP2, band interpolation and Boltzmann transport, 4 runs (16 atoms, 16 bands): from 4 s (153 irreducible k-points) to 43 s (2,832 irreducible k-points) on 4 vCPUs (AMD EPYC), summing to 59 s.", "Together these used 2.9 vCPU-hours."]}}